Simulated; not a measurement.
{"formula": "EuCuTeF", "space_group": "P4/nmm", "property": "surface energy and band edges", "of": {"face": "(1 0 2)", "termination": "CuF, with Te at 0.45 Å beneath it as cut"}, "method": {"name": "r²SCAN on a slab, with HSE06 for the band edges that are marked so", "program": "our DFT code", "known_error": "Magnets with a gap are untested, and on ten faces of other crystals ionisation energies were on average 0.8 eV too low in r²SCAN and 0.4 eV off in HSE06, and up to 1.7 and 1.1 too low."}, "notes": ["The slab was started in the crystal's magnetic order, and no other was tried at the face.", "The band edges are the crystal's own, and leave out the face's states in the gap.", "The moments are sizes, for each element's outermost atoms, however deep those lie. Each is within a sphere whose radius is about 0.4 of its atom's shortest bond, so a change in that bond at the face changes the value by that alone.", "The cut breaks 7.7 Eu–Te (3.37 Å), 3.8 Cu–Te (2.65 Å) and 3.8 Eu–F (2.51 Å) bonds per nm², besides 3.8 Cu–Cu (2.97 Å) contacts, for the two new faces together.", "The slab's atoms weren't shaken in DFT, so any distortion that orders the orbitals at the face may have been missed. In our tests with a U on six faces whose ions have a choice of orbitals, shaking lowered two surface energies, by 12 and 23%.", "The slab is bare and stoichiometric. A learned potential (PET-OMat) chose its cut and starting positions, from which r²SCAN relaxed it, with its middle held. A reconstruction may have been missed.", "The remaining notes are on the crystal's structure and ground state.", "r²SCAN can make the volume of a compound of divalent Eu 5% too small.", "r²SCAN puts europium's filled 4f states too high, so the real gap may be much wider than r²SCAN's.", "With spin–orbit coupling a gap in r²SCAN is usually too narrow, so it needn't be nearer the real one than the gap without.", "r²SCAN can choose the wrong magnetic order, or give one to a crystal that really has none."], "caution": "The crystal's structure or ground state is in some doubt; see the notes after the results.", "values": {"surface_energy_J_per_m2": 0.38, "ionisation_energy_eV": 3.11, "electron_affinity_eV": 2.23, "ionisation_energy_hse06_eV": 4.24, "electron_affinity_hse06_eV": 2.0, "gap_at_face_eV": 0.7, "empty_surface_states_below_conduction_bottom_eV": 0.18, "tensile_surface_stress_averaged_over_directions_N_per_m": 0.6, "outer_atoms_move_out_from_slab_middle_A": {"Cu": -0.72, "F": -0.12}, "moment_within_spheres_of_topmost_atoms_μB": {"Eu": 6.71}, "their_moment_within_spheres_in_the_crystal_μB": {"Eu": 6.76}}, "structure": {"origin_choice": 2, "cell": {"a": 4.205, "c": 9.148}, "sites": [["Eu", "2c", 0.25, 0.25, 0.3493], ["Cu", "2a", 0.75, 0.25, 0], ["Te", "2c", 0.25, 0.25, 0.8232], ["F", "2b", 0.75, 0.25, 0.5]], "relaxed_in": "r²SCAN", "starting_structure": "a calculated one from the Materials Project", "slab": {"atoms": 48, "thickness_A": 18.6, "surface_cell": {"a": 4.21, "b": 12.43, "gamma": 90.0}}}, "ground_state": {"method": "r²SCAN", "program": "our DFT code", "energy_above_hull_meV_per_atom": 37, "magnetic_order": "ferromagnetic", "kind_of_order_is_decided_in_this_method": false}, "notes_on_the_results": {"notes": ["Relaxing forms new Cu–Cu bonds of 2.75 Å in place of severed ones.", "The band edges in HSE06 rest on its gap for the crystal, of 2.24 eV. With divalent europium this gap depends on the code: VASP's is usually about 0.3 eV narrower than our DFT code's.", "The values leave out spin–orbit coupling, which takes the crystal's gap from 0.88 to 0.61 eV, and can move both band edges.", "The remaining notes are on the crystal's structure and ground state.", "Going by its formulas, the lowest mixture of competing phases holds more trivalent Eu than the crystal does. r²SCAN binds that ion too weakly, and so puts the crystal too low against that mixture.", "The magnetic order is undecided, since the lowest states are too close to rank with confidence.", "The gap depends on the order: in r²SCAN and on the same k-points, another state, with opposed spins and no net moment, has a gap that is 0.06 eV wider."]}, "run_times": {"this_property": ["The learned potential PET-OMat, first guess at the structure, which DFT may not use (8 atoms): 11 s on 4 vCPUs (Intel Xeon).", "The learned potential PET-OMat, screening and relaxations of candidate slabs, 3 runs (at most 96 atoms): from 32 s (1 face) to 3.1 min (12 faces) on 16 vCPUs, summing to 4.4 min.", "Our DFT code, r²SCAN relaxation in a fixed cell, 8 runs (spin-polarised, cell with vacuum): from 52 s (24 atoms, 18 k-points, 4 steps) to 2.4 min (40 atoms, 18 k-points, 7 steps) on 16 vCPUs, summing to 12 min.", "Our DFT code, r²SCAN single point, 9 runs (spin-polarised, cell with vacuum): from 31 s (24 atoms, 21 k-points) to 93 s (48 atoms, 21 k-points) on 16 vCPUs, summing to 8.3 min.", "Our DFT code, r²SCAN single point, 5 runs (spin-polarised): from 15 s (8 atoms, 224 k-points) to 98 s (24 atoms, 8 k-points, cell with vacuum) on 4 vCPUs, summing to 4.3 min.", "Our DFT code, r²SCAN single point with band energies, 4 runs (bands at 21 k-points, spin-polarised, cell with vacuum): from 86 s (40 atoms, 28 k-points) to 2.4 min (40 atoms, 21 k-points) on 16 vCPUs (AMD EPYC), summing to 7.6 min.", "Our DFT code, r²SCAN single point with band energies, 2 runs (8 atoms, bands at 1 k-point, spin-polarised): 12 s (75 k-points) and 17 s (128 k-points) on 4 vCPUs (Intel Xeon).", "Our DFT code, HSE06 single point with band energies (8 atoms, 75 k-points, bands at 5 k-points, spin-polarised): 28 s on 16 vCPUs (AMD EPYC).", "Our DFT code, HSE06 single point with band energies (8 atoms, 75 k-points, bands at 1 k-point, spin-polarised): 28 s on 16 vCPUs (AMD EPYC).", "Our DFT code, HSE06 single point, 3 runs (8 k-points, spin-polarised, cell with vacuum): from 2.8 min (24 atoms) to 4.8 min (32 atoms) on 16 vCPUs (AMD EPYC), summing to 11 min.", "Together these used 12 vCPU-hours.", "These runs were for 4 cuts of its faces together."]}}